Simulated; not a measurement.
{"formula": "Ba8Bi4O17", "space_group": "P1", "property": "surface energy and band edges", "of": {"face": "(0 1 0)", "terminations": ["half a plane of O, with O at 0.10 Å and Ba at 0.30 Å beneath it as cut", "half a plane of O, with Ba at 0.37 Å and O at 0.47 Å beneath it as cut"]}, "method": {"name": "r²SCAN on a slab", "program": "dft"}, "notes": ["The cut leaves half of one plane on each side, and a face that ends in a whole plane can have very different values.", "The slab's two sides differ, so its energy and stress are their means, and any pair of numbers is in the order of the terminations.", "The slab is bare and stoichiometric. A learned potential (PET-OMat) chose its cut.", "The values leave out spin–orbit coupling.", "The remaining notes are on the crystal's structure and ground state.", "The gap in r²SCAN is typically 20 to 30% too narrow, by our tests."], "caution": "Some of these results are doubtful; see the notes after them.", "structure": {"cell": {"a": 6.281, "b": 6.312, "c": 14.055, "alpha": 102.6, "beta": 102.38, "gamma": 90.25}, "sites": [["Ba", "1a", 0, 0, 0], ["Ba", "1a", 0.0845, 0.6147, 0.1698], ["Ba", "1a", 0.1819, 0.2287, 0.321], ["Ba", "1a", 0.3598, 0.3812, 0.6905], ["Ba", "1a", 0.5073, 0.495, 0.0008], ["Ba", "1a", 0.6472, 0.7251, 0.3207], ["Ba", "1a", 0.7621, 0.3086, 0.4933], ["Ba", "1a", 0.8612, 0.9127, 0.6879], ["Bi", "1a", 0.2684, 0.805, 0.5044], ["Bi", "1a", 0.428, 0.9435, 0.8431], ["Bi", "1a", 0.5946, 0.1034, 0.1624], ["Bi", "1a", 0.9259, 0.4489, 0.8368], ["O", "1a", -0.0025, 0.5995, 0.4333], ["O", "1a", 0.0754, 0.0514, 0.5573], ["O", "1a", 0.0698, 0.5409, 0.987], ["O", "1a", 0.13, 0.6917, 0.8062], ["O", "1a", 0.1727, 0.2149, 0.8156], ["O", "1a", 0.3296, 0.9337, 0.1832], ["O", "1a", 0.4195, 0.3858, 0.1864], ["O", "1a", 0.4231, 0.7881, 0.6467], ["O", "1a", 0.4311, 0.0451, -0.0017], ["O", "1a", 0.4246, 0.0112, 0.4426], ["O", "1a", 0.4478, 0.5578, 0.4385], ["O", "1a", 0.6736, 0.6756, 0.8588], ["O", "1a", 0.7157, 0.1924, 0.8548], ["O", "1a", 0.7522, 0.8179, 0.1253], ["O", "1a", 0.7617, 0.1308, 0.3125], ["O", "1a", 0.783, 0.3551, 0.6841], ["O", "1a", 0.8417, 0.2823, 0.1337]], "relaxed_in": "r²SCAN", "starting_structure": "a calculated one from the Alexandria database", "slab": {"atoms": 174, "thickness_A": 18.5, "surface_cell": {"a": 12.56, "b": 14.06, "gamma": 77.6}}}, "values": {"mean_surface_energy_J_per_m2": null, "ionisation_energy_eV": null, "electron_affinity_eV": null}, "ground_state": {"method": "r²SCAN", "program": "dft", "energy_above_hull_meV_per_atom": 12, "magnetic_order": "none"}, "notes_on_the_results": {"notes": ["As cut, the slab has an electric field inside, from a polar cut or from charge that passes between its sides, and it wasn't relaxed. Another termination of this face needn't have one. Such a field tilts a slab's levels, and makes its energy depend on its thickness. So its figures are unreliable, and none is given as a value.", "The cut breaks 12.2 Ba–O (2.48 to 3.00 Å) and 4.6 Bi–O (2.06 to 2.31 Å) bonds per nm², besides 1.7 Ba–O (3.49 to 3.54 Å) contacts, for the two new faces together."], "on_the_method": {"known_error": "None applies, since it gives no value."}}, "run_times": {"this_property": ["The learned potential PET-OMat, first guess at the structure, which DFT may not use (29 atoms): 14 s on 4 vCPUs (AMD EPYC).", "The learned potential PET-OMat, screening and relaxations of candidate slabs, 4 runs (at most 128 atoms): from 4.9 min (1 face) to 19 min (16 faces) on 16 vCPUs, summing to 38 min.", "r²SCAN single point, 31 runs: from 14 s (29 atoms, 32 k-points) to 17 min (174 atoms, 20 k-points, cell with vacuum) on 16 vCPUs (AMD EPYC), summing to 1.8 h.", "r²SCAN relaxation in a fixed cell, 5 runs (cell with vacuum): from 29 s (29 atoms, 9 k-points, 6 steps) to 4.0 min (58 atoms, 36 k-points, 10 steps) on 16 vCPUs (AMD EPYC), summing to 9.4 min.", "HSE06 single point with band energies (29 atoms, 24 k-points, bands at 4 k-points): 79 s on 32 vCPUs (AMD EPYC).", "r²SCAN single point with band energies, 3 runs: from 10 s (29 atoms, 18 k-points, bands at 1 k-point) to 2.7 min (87 atoms, 10 k-points, bands at 17 k-points, cell with vacuum) on 16 vCPUs (AMD EPYC), summing to 3.2 min.", "HSE06 single point, 2 runs (cell with vacuum): 2.1 min (29 atoms, 16 k-points) and 2.8 min (58 atoms, 6 k-points) on 16 vCPUs (AMD EPYC).", "Together these used 44 vCPU-hours.", "These runs were for 6 cuts of its faces together."]}}